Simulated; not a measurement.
{"formula": "CsTl2Sb2Cl9", "space_group": "P-3m1", "property": "relaxed structure and formation energy", "method": {"name": "r²SCAN+rVV10", "program": "our DFT code"}, "notes": ["A learned potential took the relaxation's first steps, and DFT finished it. No distortion of lower symmetry was looked for, except any that an order of spins or orbitals brings, so the crystal may be unstable against one.", "The values with spin–orbit coupling rest on a further run, with no atom moved. All the others leave it out. In our tests on six compounds, our DFT code and VASP differed by 0.01 eV per atom on average in the coupling's effect on the formation energy.", "The hull is built from a list of measured and predicted phases of these elements, in the same method. Most of those were relaxed by a learned potential and then loosely by DFT, which in a few left the potential's cell as it was.", "Without spin–orbit coupling, which lowers free atoms of Tl, Pb, Bi and Po, the cohesive energy is too high.", "A label such as Cl1 counts that element's sites, in the structure's order.", "The formation energy is relative to bcc Cs, hcp Tl, rhombohedral Sb and Cl₂ molecules.", "Our list of phases has no other structure of this formula, so none was compared.", "Without spin–orbit coupling, the gap in r²SCAN+rVV10 of a halide of Tl or Pb is typically about 10% too narrow.", "With spin–orbit coupling a gap in r²SCAN+rVV10 is usually too narrow, so it needn't be nearer the real one than the gap without."], "structure": {"cell": {"a": 7.362, "c": 9.059}, "sites": [["Cs", "1a", 0, 0, 0], ["Tl", "2d", "1/3", "2/3", 0.357], ["Sb", "2d", "1/3", "2/3", 0.8074], ["Cl", "3e", 0.5, 0, 0], ["Cl", "6i", 0.1701, 0.8299, 0.6518]], "relaxed_in": "r²SCAN+rVV10", "before_relaxation": {"source": "a calculated one, made by putting other elements into a structure from the Materials Project or the Crystallography Open Database and relaxing it with the learned potential PET-OMat", "space_group": "P-3m1", "cell": {"a": 7.717, "c": 9.328}, "sites": [["Cs", "1a", 0, 0, 0], ["Tl", "2d", "1/3", "2/3", 0.3882], ["Sb", "2d", "1/3", "2/3", 0.8207], ["Cl", "3e", 0.5, 0, 0], ["Cl", "6i", 0.1785, 0.8215, 0.6606]]}}, "values": {"formation_energy_eV_per_atom": -1.327, "energy_above_hull_meV_per_atom": 24, "cohesive_energy_eV_per_atom": 2.96, "band_gap_eV": 2.22, "gap_is_direct": false, "least_direct_gap_eV": 2.39, "density_g_per_cm3": 4.31, "volume_Å3_per_atom": 30.38, "magnetic_order": "none", "formation_energy_with_spin_orbit_eV_per_atom": -1.293, "band_gap_with_spin_orbit_eV": 1.97, "least_direct_gap_with_spin_orbit_eV": 2.19, "dimensions_of_bonding": 3, "is_polar": false, "nearest_neighbours_Å": {"Sb–Cl": 2.51, "Tl–Cl": 3.39, "Cs–Cl": 3.68}, "neighbours": {"Cs": "12 Cl (6 at 3.68 and 6 at 3.83 Å) [CsCl₁₂ cuboctahedron]", "Tl": "12 Cl (3 at 3.39, 6 at 3.68 and 3 at 3.87 Å) [TlCl₁₂ cuboctahedron]", "Sb": "6 Cl (3 at 2.51 and 3 at 2.75 Å) [SbCl₆ octahedron, angles 84 to 92°]", "Cl1": "2 Sb at 2.75 Å (180° apart), 2 Cs at 3.68 Å and 2 Tl at 3.87 Å", "Cl2": "1 Sb at 2.51 Å, 3 Tl (1 at 3.39 and 2 at 3.68 Å) and 1 Cs at 3.83 Å"}, "lowest_mixture_of_other_formulas": [{"formula": "Tl2SbCl5", "space_group": "P2_1/c", "share_of_atoms": 0.571, "formation_energy_eV_per_atom": -1.181, "structure_is_by_analogy": true}, {"formula": "Cs3Sb2Cl9", "space_group": "P-3m1", "share_of_atoms": 0.3, "formation_energy_eV_per_atom": -1.716, "structure_is_from": "the Materials Project"}, {"formula": "CsSb4Cl13", "space_group": "I-4", "share_of_atoms": 0.129, "formation_energy_eV_per_atom": -1.262, "structure_is_by_analogy": true}], "energy_above_that_mixture_meV_per_atom": 24}, "notes_on_the_results": {"notes": ["Through its 12 Cl, Tl shares faces with 3 Tl and 5 Sb, and corners with 9 Tl. Through its 6 Cl, Sb shares faces with 5 Tl, and corners with 3 Sb (Sb–Cl–Sb 180°). That count leaves out Cs.", "No moments survive from a start with parallel spins.", "The band gap is indirect, from Γ to a point near k = (0, 0.17, 0.42). The least direct gap lies at Γ. Here k is in the reciprocal axes of the conventional cell."], "on_the_method": {"known_error": "On compounds with a large volume per atom in our tests, it missed measured formation enthalpies by 0.06 eV per atom and volumes by 1.7% on average. Its competing phases and elements may have used any of our builds. Put on one zero, their energies agreed within 0.13 meV per atom in nine of ten, but about one magnetic run in fifty ended in another state."}}, "run_times": {"relaxation_and_ground_state": ["The learned potential PET-MAD, first guess at the structure, which DFT may not use (14 atoms): 12 s on 4 vCPUs (AMD EPYC).", "Our DFT code, r²SCAN+rVV10 single point, 2 runs (14 atoms, 18 k-points): 12 s and 17 s (spin-polarised) on 4 vCPUs (Intel Xeon).", "Our DFT code, r²SCAN+rVV10 relaxation (14 atoms, 18 k-points, 9 steps): 26 s on 4 vCPUs (Intel Xeon).", "Our DFT code, r²SCAN+rVV10 relaxation (14 atoms, 100 k-points, 2 steps): 12 s on 16 vCPUs (Intel Xeon).", "Our DFT code, r²SCAN+rVV10 single point with band energies (14 atoms, 18 k-points, bands at 24 k-points): 6 s on 16 vCPUs (Intel Xeon).", "Our DFT code, r²SCAN+rVV10 single point with band energies (14 atoms, 18 k-points, bands at 15 k-points): 15 s on 4 vCPUs (Intel Xeon).", "Our DFT code, r²SCAN+rVV10+SOC single point with band energies, 2 runs (14 atoms, 18 k-points): 7 s (bands at 10 k-points) and 13 s (with a search for the band edges over many further k-points) on 16 vCPUs (Intel Xeon).", "Together these used 16 vCPU-minutes."]}}